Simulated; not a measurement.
{"formula": "Hf2CoCuGe2", "space_group": "P3m1", "property": "optical response and colour of a metal", "method": {"name": "r²SCAN", "program": "dft", "known_error": "In our tests on 21 metals, its reflectance near 633 nm missed the measured one by 4 percentage points in the median, but by 19 to 28 in copper, TiN and AuAl₂, and in an earlier test by 38 in VN."}, "notes": ["The spectrum is that of independent particles, without local fields or spin–orbit coupling. The free electrons' damping isn't calculated, but taken as 0.1 eV. The transitions between bands are smeared by 0.1 eV, and their lifetimes, which would smooth peaks and dips, are left out.", "A reflectance is a flat surface's at normal incidence, and the colour is that of its mirror reflection in daylight. They and ε are means over polarisations. The film is free-standing and has that mean ε, and the sunlight is AM1.5G. The sphere is far smaller than the wavelength, and a value for a range is a mean over photon energy.", "The remaining notes are on the crystal's structure and ground state.", "r²SCAN puts the magnetic metals Cr, Fe and Co too low in energy beside many of their compounds, so one that has been made can seem unstable, most of all where that element is among its competing phases."], "caution": "Some of these results are doubtful; see the notes after them.", "structure": {"cell": {"a": 4.09, "c": 6.483}, "sites": [["Hf", "1a", 0, 0, 0], ["Hf", "1a", 0, 0, 0.4819], ["Co", "1b", "1/3", "2/3", 0.1553], ["Cu", "1c", "2/3", "1/3", 0.6715], ["Ge", "1b", "1/3", "2/3", 0.7639], ["Ge", "1c", "2/3", "1/3", 0.2512]], "relaxed_in": "r²SCAN", "starting_structure": "a calculated one, made by putting other elements into a structure from the Materials Project or the Crystallography Open Database and relaxing it with the learned potential PET-OMat"}, "values": {"unscreened_plasma_energy_of_free_electrons_eV": null, "polarisation_of_plasmon_and_onset": "none, as they are those of the mean ε", "lowest_plasmon_eV": null, "interband_onset_eV": 0.57, "reflectance_percent": {"450 nm": 50, "550 nm": 50, "633 nm": 51, "650 nm": 51}, "permittivity_at_633_nm": {"ε1": 14, "ε2": 23}, "interband_ε2": {"0.5 eV": 0.29, "0.75 eV": 5.9, "1 eV": 31, "1.25 eV": 24, "1.5 eV": 21, "2 eV": 23, "3 eV": 17, "5 eV": 12}, "colour_CIELAB": {"L*": 76, "a*": 0, "b*": 0, "C*": 1}, "sunlight_absorbed_by_an_opaque_piece_percent": 49, "daylight_through_a_10_nm_film_percent": 19, "width_of_hyperbolic_range_eV": 0.0, "absorption_of_a_small_sphere_in_water_um2_per_um3": {"400 to 700 nm": 9.6, "700 to 1350 nm": 3.1}, "mean_interband_ε2_from_800_to_2500_nm": 18}, "ground_state": {"method": "r²SCAN", "program": "dft", "energy_above_hull_meV_per_atom": 13, "magnetic_order": "none"}, "notes_on_the_results": {"notes": ["In this method it is a semimetal, whose few free carriers depend on how the Fermi level is smeared. Their plasma energy comes out about 1.2 eV (1.4 across c and 0.8 along c), which is too rough to count as a value, and the plasmon gets none either.", "Up to 8 eV, the mean ε₂ of the transitions between bands has a local peak of 30 at 1.1 eV. It first reaches 1 at 0.57 eV.", "At 633 nm, depending on the polarisation, it reflects 49% across c and 56% along c, a contrast of 7 points.", "The absorption of a small sphere of it in water has no strong, clear peak between 0.5 and 5 eV, but rises to 41 μm² per μm³ by 5 eV. The sphere's plasmon needs ε₁ near −3.5 and a small ε₂.", "From 2.64 eV to 3.62 eV, ε₁ is negative for one polarisation and positive for another, and that is the widest of several such stretches. But to count as hyperbolic it has to be larger in size than ε₂ in both, and no such range is 0.05 eV wide. Within that stretch it comes nearest at 2.96 eV, where ε is 6.4 + 17i across c and −2.5 + 19i along c."]}, "run_times": {"this_property": ["r²SCAN single point with independent-particle optics (6 atoms, 756 k-points, 102 bands, k·p interpolation between the k-points): 80 s on 4 vCPUs (AMD EPYC)."]}}